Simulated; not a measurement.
{"material": "amorphous SiO₂/largely crystalline HfO₂ with an oxide layer of 50% Li and 50% Lu", "family": "dipole layers between amorphous silica and largely crystalline hafnia", "design": {"dopant": "Li", "codopant": "Lu", "share": 50}, "added_cations_1e14_per_cm2": {"Li": 3.63, "Lu": 3.63}, "method": "Learned potentials made this structure. NEP89 quenched the two films, and PET-MAD relaxed them, and then, with every mass set to 25 u, melted the middle of the stack at 5000 K, held it at 3200 K for 4.5 ps, cooled it to 1400 K in 9 ps and then to 100 K, and relaxed it. r²SCAN at 500 eV (PAW, Γ point, dipole correction) then relaxed it for up to 12 steps, towards 0.12 eV/Å. Atoms tagged 0 stayed where the potentials put them, and those tagged 2 moved as one body. The undoped stacks' and crystalline oxides' values were calculated beforehand in the DFT code, with the same PAW files. A threshold shift is the vacuum step of a blank, which is the same stack with a layer of HfO₂, less this stack's.", "check_against_measurements": "This method missed its check: for six elements, differences between mean shifts were 0.32 V off, where 0.25 was allowed and predicting no change gives 0.44. That supports a large change's direction, and not its size. The other quantities are unchecked. No measured shift was compared for Li. No measured shift was compared for Lu.", "limits": "There is no silicon channel, gate metal or fixed charge, and the layer was put at the interface by hand. The potentials have no explicit long-range electrostatics. PET-MAD's energies favour large dipoles more than r²SCAN's do, so it probably exaggerates differences between layers. The slab's free faces can set its gap. The melt's height is fixed by an assumed volume for each oxide, which the added thickness mostly repeats.", "note": "This is one small glass. Its step scatters from glass to glass by 0.6 to 1.2 V, depending on the layer, so only the mean of many is a prediction. A state's shares are as the DFT code divides it among the atoms, and another division would give other shares.", "zero_of_the_shifts": "The blank only adds HfO₂ to HfO₂, which should shift nothing, yet its vacuum step lies 0.26 ± 0.05 V from that of the stack with no layer, for an unknown cause. So the zero of these shifts is unsure by about that much, and those from the blank were mostly more negative than the measured ones.", "threshold_shift_of_all_cells_V": {"mean": -0.632, "standard_error": 0.084, "cells": 128, "mean_from_the_stack_with_no_layer": -0.367}, "r2SCAN": {"vacuum_step_hafnia_less_silica_eV": -0.438, "slab_gap_eV": 4.554, "highest_filled_state_shares": {"O": 0.95, "Si": 0.0, "Hf": 0.04, "Li": 0.0, "Lu": 0.01}, "lowest_empty_state_shares": {"O": 0.65, "Si": 0.22, "Hf": 0.02, "Li": 0.03, "Lu": 0.08}, "threshold_shift_V": -0.53, "largest_force_left_eV_per_angstrom": 0.072, "dopants": {"Li": {"effective_coordination_number": 3.3, "oxygen_bond_angstrom": 1.941, "share_of_its_oxygens_on_Si": 0.85, "share_of_its_oxygens_on_Hf": 0.15}, "Lu": {"effective_coordination_number": 4.73, "oxygen_bond_angstrom": 2.175, "share_of_its_oxygens_on_Si": 0.69, "share_of_its_oxygens_on_Hf": 0.44}}, "Si_O_Si_bridges": 40, "oxygens_on_one_Si": 16, "O_O_bonds": 0}, "structure_from_the_learned_potentials": {"cell_angstrom": [10.5, 10.5, 28.0], "elements": "O O O Si O O Si O O Si Si Si O O Si Si O Si O Si O Si Si Si O O Si O Si O O O Si Si O O Si O O Si O O Si O O O O O O O O O O Si O Si Si O O Si O O O O O O O O Si O O O O Hf Hf O O O O O O O O Hf Hf O O Hf O O O Hf O O O O Hf Hf O O O O Hf O Hf O O O Hf O Hf Hf O O O O O Hf Hf Hf O O O Hf Hf O O Hf O Hf O O O Hf O Hf O O O O Hf O Hf O O O Li Li Lu Lu O O O O O O Lu Li Li Lu", "tags": "0110111100111100010000100000110111010111101111010000110011100111100010102121122122212112121111111122221112222122121112211221221112222211211222111111111111111111", "positions_angstrom": [[9.99, 1.163, 5.287], [6.912, 1.016, 10.969], [1.811, 1.382, 15.096], [6.334, 0.602, 7.077], [10.129, 8.025, 9.2], [9.478, 4.9, 11.883], [7.978, 4.685, 11.405], [0.334, 9.23, 11.42], [8.33, 4.993, 7.779], [7.31, 4.896, 9.043], [0.13, 1.6, 9.131], [3.674, 7.634, 9.352], [8.327, 9.459, 10.218], [0.826, 2.734, 10.048], [10.016, 8.405, 7.667], [2.273, 7.023, 6.897], [2.165, 5.665, 5.999], [4.496, 6.811, 12.37], [5.89, 4.426, 8.363], [10.462, 2.546, 6.076], [2.137, 4.033, 8.068], [7.879, 7.685, 5.853], [6.888, 5.594, 13.926], [8.198, 4.75, 6.162], [9.816, 9.944, 7.166], [5.176, 10.099, 6.525], [4.969, 8.501, 6.747], [7.59, 0.715, 6.058], [5.522, 0.451, 14.868], [7.476, 6.048, 10.22], [8.616, 7.689, 7.291], [5.634, 1.792, 15.704], [2.349, 4.937, 12.18], [9.209, 9.157, 11.59], [2.608, 6.528, 8.422], [7.7, 3.709, 10.13], [9.007, 10.452, 5.842], [3.686, 7.879, 13.241], [3.829, 5.352, 12.69], [7.804, 0.438, 9.767], [2.445, 4.662, 10.59], [3.49, 7.952, 6.302], [6.873, 0.016, 12.278], [8.889, 7.635, 11.891], [9.111, 1.334, 9.59], [1.784, 3.676, 12.992], [8.546, 9.016, 5.09], [1.287, 6.13, 12.485], [6.987, 0.029, 8.442], [0.841, 7.789, 6.946], [8.214, 6.169, 5.32], [1.482, 3.083, 5.715], [4.397, 7.019, 10.692], [2.625, 0.024, 15.421], [6.249, 7.796, 6.009], [5.566, 3.624, 6.964], [1.354, 4.197, 9.466], [6.038, 6.681, 12.939], [1.037, 0.268, 9.357], [2.477, 4.132, 6.483], [10.492, 2.224, 7.659], [5.993, 9.627, 15.652], [5.981, 9.245, 11.988], [2.664, 8.807, 9.967], [6.051, 5.314, 15.255], [5.664, 2.043, 7.277], [4.088, 3.887, 6.336], [4.992, 8.235, 8.336], [1.635, 9.946, 10.641], [6.736, 4.058, 5.916], [0.153, 5.212, 9.357], [9.41, 3.754, 5.732], [3.478, 0.418, 20.896], [9.111, 0.593, 18.746], [2.066, 5.675, 21.381], [1.961, 3.833, 17.242], [2.216, 9.189, 19.208], [8.686, 2.176, 22.861], [8.688, 9.172, 22.862], [2.195, 5.647, 19.152], [0.951, 0.425, 21.096], [6.202, 3.926, 21.096], [0.629, 9.176, 22.908], [6.392, 9.399, 17.602], [9.982, 0.424, 22.488], [10.048, 7.548, 17.048], [1.267, 5.891, 15.327], [2.067, 9.175, 21.382], [4.771, 8.926, 18.711], [8.687, 5.676, 22.863], [10.3, 2.842, 14.635], [8.849, 4.073, 18.706], [0.096, 0.471, 17.1], [7.767, 0.487, 17.284], [10.074, 2.406, 18.509], [7.268, 7.468, 17.261], [3.61, 7.286, 18.672], [6.454, 2.256, 17.418], [8.73, 7.419, 20.904], [3.437, 9.172, 22.854], [8.73, 0.42, 20.905], [0.628, 2.176, 22.909], [0.904, 9.134, 17.497], [4.466, 6.887, 16.76], [0.863, 5.704, 17.373], [6.203, 0.427, 21.096], [3.477, 3.922, 20.898], [0.949, 3.925, 21.093], [4.73, 7.425, 22.483], [1.796, 9.138, 15.27], [7.318, 9.176, 21.389], [2.065, 2.176, 21.381], [7.563, 9.178, 19.272], [5.876, 2.175, 22.91], [7.486, 5.727, 19.19], [7.62, 2.239, 19.255], [2.84, 0.02, 17.024], [4.73, 0.424, 22.482], [9.982, 3.924, 22.487], [0.496, 2.511, 16.549], [2.7, 2.088, 19.233], [0.952, 7.424, 21.095], [6.203, 7.426, 21.098], [3.379, 3.96, 18.75], [4.73, 3.924, 22.482], [5.877, 5.674, 22.91], [3.946, 0.086, 14.467], [6.047, 5.61, 17.325], [4.752, 5.673, 18.971], [7.317, 2.176, 21.388], [3.435, 2.173, 22.852], [3.437, 5.676, 22.853], [0.63, 5.674, 22.908], [9.982, 7.424, 22.487], [7.464, 4.014, 17.243], [8.78, 7.45, 18.761], [3.479, 7.42, 20.897], [4.959, 3.619, 17.626], [10.028, 9.225, 18.96], [8.727, 3.923, 20.905], [7.317, 5.676, 21.39], [5.876, 9.177, 22.909], [3.599, 0.263, 18.858], [2.097, 7.439, 17.302], [7.056, 4.45, 12.705], [9.971, 4.315, 16.812], [4.1, 9.636, 12.638], [6.975, 7.7, 11.716], [10.308, 4.957, 14.031], [1.11, 1.8, 13.17], [8.404, 6.022, 14.357], [8.518, 10.215, 12.62], [6.289, 0.842, 13.512], [10.019, 5.767, 18.946], [2.218, 0.371, 11.819], [5.393, 0.764, 18.288], [2.911, 7.238, 15.186], [8.172, 7.76, 9.29], [8.594, 7.294, 15.738], [0.01, 6.635, 10.844]]}, "structure_after_r2SCAN": {"cell_angstrom": [10.5, 10.5, 28.0], "elements": "O O O Si O O Si O O Si Si Si O O Si Si O Si O Si O Si Si Si O O Si O Si O O O Si Si O O Si O O Si O O Si O O O O O O O O O O Si O Si Si O O Si O O O O O O O O Si O O O O Hf Hf O O O O O O O O Hf Hf O O Hf O O O Hf O O O O Hf Hf O O O O Hf O Hf O O O Hf O Hf Hf O O O O O Hf Hf Hf O O O Hf Hf O O Hf O Hf O O O Hf O Hf O O O O Hf O Hf O O O Li Li Lu Lu O O O O O O Lu Li Li Lu", "tags": "0110111100111100010000100000110111010111101111010000110011100111100010102121122122212112121111111122221112222122121112211221221112222211211222111111111111111111", "positions_angstrom": [[9.99, 1.163, 5.287], [6.924, 1.131, 10.886], [1.728, 1.496, 14.761], [6.334, 0.602, 7.077], [10.098, 8.059, 9.204], [9.404, 4.933, 11.897], [7.923, 4.692, 11.381], [0.331, 9.426, 11.354], [8.33, 4.993, 7.779], [7.31, 4.896, 9.043], [0.167, 1.575, 9.103], [3.662, 7.63, 9.311], [8.286, 9.474, 10.254], [0.846, 2.689, 10.074], [10.016, 8.405, 7.667], [2.273, 7.023, 6.897], [2.165, 5.665, 5.999], [4.469, 6.855, 12.254], [5.89, 4.426, 8.363], [10.462, 2.546, 6.076], [2.137, 4.033, 8.068], [7.879, 7.685, 5.853], [6.737, 5.585, 13.814], [8.198, 4.75, 6.162], [9.816, 9.944, 7.166], [5.176, 10.099, 6.525], [4.969, 8.501, 6.747], [7.59, 0.715, 6.058], [5.378, 0.609, 14.624], [7.509, 6.056, 10.208], [8.616, 7.689, 7.291], [5.288, 1.914, 15.516], [2.33, 5.031, 12.101], [9.235, 9.284, 11.611], [2.608, 6.528, 8.422], [7.714, 3.704, 10.104], [9.007, 10.452, 5.842], [3.689, 8.016, 13.007], [3.782, 5.436, 12.713], [7.816, 0.449, 9.75], [2.568, 4.531, 10.575], [3.49, 7.952, 6.302], [6.912, 0.215, 12.251], [8.931, 7.788, 12.028], [9.168, 1.287, 9.595], [1.593, 3.87, 12.934], [8.546, 9.016, 5.09], [1.402, 6.344, 12.169], [6.987, 0.029, 8.442], [0.841, 7.789, 6.946], [8.214, 6.169, 5.32], [1.482, 3.083, 5.715], [4.405, 6.971, 10.595], [2.532, 0.127, 15.057], [6.249, 7.796, 6.009], [5.566, 3.624, 6.964], [1.412, 4.164, 9.496], [6.002, 6.721, 12.814], [1.109, 0.265, 9.217], [2.477, 4.132, 6.483], [10.492, 2.224, 7.659], [5.855, 9.767, 15.369], [6.024, 9.426, 12.041], [2.683, 8.822, 9.913], [5.81, 5.291, 15.062], [5.664, 2.043, 7.277], [4.088, 3.887, 6.336], [4.992, 8.235, 8.336], [1.678, 9.989, 10.547], [6.736, 4.058, 5.916], [0.207, 5.171, 9.415], [9.41, 3.754, 5.732], [3.361, 0.543, 20.547], [8.988, 0.697, 18.398], [1.948, 5.799, 21.032], [1.867, 3.941, 16.909], [2.092, 9.322, 18.858], [8.569, 2.301, 22.512], [8.571, 9.297, 22.513], [2.072, 5.771, 18.814], [0.833, 0.55, 20.747], [6.084, 4.051, 20.747], [0.511, 9.3, 22.559], [6.257, 9.524, 17.305], [9.865, 0.549, 22.139], [9.936, 7.664, 16.708], [1.171, 6.003, 15.023], [1.949, 9.299, 21.033], [4.639, 9.066, 18.399], [8.57, 5.801, 22.514], [10.122, 2.773, 14.353], [8.734, 4.17, 18.37], [-0.019, 0.57, 16.771], [7.647, 0.618, 16.935], [9.966, 2.526, 18.147], [7.154, 7.606, 16.955], [3.484, 7.428, 18.35], [6.334, 2.37, 17.104], [8.612, 7.544, 20.555], [3.319, 9.297, 22.505], [8.613, 0.545, 20.556], [0.51, 2.3, 22.56], [0.788, 9.24, 17.153], [4.372, 7.019, 16.481], [0.774, 5.809, 17.046], [6.085, 0.552, 20.747], [3.359, 4.047, 20.549], [0.831, 4.049, 20.744], [4.612, 7.549, 22.134], [1.69, 9.253, 14.907], [7.201, 9.301, 21.04], [1.947, 2.301, 21.032], [7.468, 9.326, 18.93], [5.758, 2.3, 22.56], [7.366, 5.834, 18.849], [7.524, 2.361, 18.917], [2.753, 0.131, 16.663], [4.612, 0.549, 22.133], [9.865, 4.049, 22.138], [0.426, 2.56, 16.229], [2.554, 2.212, 18.885], [0.834, 7.549, 20.746], [6.086, 7.551, 20.749], [3.254, 4.082, 18.428], [4.612, 4.049, 22.133], [5.759, 5.799, 22.561], [3.858, 0.198, 14.108], [5.927, 5.718, 17.095], [4.624, 5.825, 18.699], [7.199, 2.301, 21.039], [3.317, 2.298, 22.503], [3.319, 5.801, 22.504], [0.512, 5.798, 22.559], [9.864, 7.549, 22.138], [7.383, 4.113, 16.903], [8.675, 7.573, 18.411], [3.361, 7.545, 20.548], [4.899, 3.758, 17.423], [9.917, 9.334, 18.616], [8.61, 4.048, 20.556], [7.2, 5.8, 21.041], [5.759, 9.302, 22.56], [3.48, 0.399, 18.509], [1.981, 7.557, 16.966], [6.936, 4.43, 12.617], [9.908, 4.418, 16.366], [4.071, 9.759, 12.386], [7.04, 7.914, 11.934], [10.108, 4.919, 14.049], [0.985, 1.935, 12.833], [8.221, 6.034, 14.278], [8.567, 10.429, 12.565], [6.334, 1.118, 13.428], [9.892, 5.861, 18.573], [2.299, 0.457, 11.657], [5.3, 0.895, 18.034], [2.818, 7.334, 14.877], [8.073, 7.839, 9.279], [8.45, 7.478, 15.442], [-0.12, 6.651, 10.818]]}, "run_times": ["melt and quench of 2 cells with the learned potential PET-MAD, 64 runs (160 atoms): 1,886 to 5,383 s each on 4 vCPUs (AMD EPYC, Intel Xeon).", "r²SCAN relaxation, 128 runs (160 atoms): 102 to 1,441 s each on 16 vCPUs (AMD EPYC, Intel Xeon).", "HSE06 single point, 4 runs (160 atoms): 375 to 519 s each on 16 vCPUs (AMD EPYC)."]}